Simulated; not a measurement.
{"title": "AsH₃(g) → AsH₂* + H*, at the two atoms of one dimer (bare Ge and bare Ge) on Ge(001)-2×1, strained by −1.5% in its plane", "sort": "dissociative adsorption", "process": "epitaxy on Ge from the vapour, or its doping, pretreatment or contamination", "equation": "AsH₃(g) → AsH₂* + H*", "surface": "Ge(001)-2×1, strained by −1.5% in its plane: rows of dimers, eight to a cell. It is clean. The site is the two atoms of one dimer (Ge and Ge), which are bare. In the equation, * marks a group on the surface.", "molecules": ["arsine"], "series": [{"series": "dissociative adsorption, as the strain changes (reaction: AsH₃(g) → AsH₂* + H*; crystal: Ge; face: (001)-2×1; cover of the other sites: none; at the two atoms of one dimer (bare Ge and bare Ge))", "what_changes": "the strain", "here": "strained by −1.5% in its plane"}, {"series": "dissociative adsorption, as the crystal changes (reaction: AsH₃(g) → AsH₂* + H*; face: (001)-2×1; cover of the other sites: none; site: the two atoms of one dimer; strain: strained by −1.5% in its plane)", "what_changes": "the crystal", "here": "Ge, at the two atoms of one dimer (bare Ge and bare Ge)"}, {"series": "dissociative adsorption, as the reaction changes (crystal: Ge; face: (001)-2×1; cover of the other sites: none; strain: strained by −1.5% in its plane; at the two atoms of one dimer (bare Ge and bare Ge))", "what_changes": "the reaction", "here": "AsH₃(g) → AsH₂* + H*"}], "method": {"slab": "The slab has 7 atomic layers, and was built, before its strain, at the bulk's r²SCAN+rVV10 lattice constants. Its lowest two layers are held, as is the underside's ending of H. The top's reconstruction and cover were chosen, and weren't tested against others. For this record DFT relaxed all but the 64 held atoms of the slab's 144 (Ge₁₁₂H₃₂), in a periodic cell of 15.76 by 15.76 Å at 90° (2.48 nm²) that is 25 Å high.", "dft": "Plane-wave PAW DFT in our DFT code, with a cutoff of 510 eV (around which the plane waves fade out), the single k-point (0.25, 0.25), Gaussian smearing of 0.02 eV and a dipole correction. Each gas is one molecule in a box, at the same cutoff. Structures were converged on r²SCAN+rVV10's own forces, to 0.03 eV/Å unless a doubt says otherwise, by our optimiser, in which a learned potential only chooses the next point. Each energy is then a single point with a search for lower electronic states, magnetic ones included. The values in HSE06-D3(BJ), rev-vdW-DF2 and RPBE are such single points on r²SCAN+rVV10's structures, and not those methods' own minima or saddles. RPBE has no dispersion term, so can put a state that dispersion binds, as it does a large adsorbed molecule, far too high.", "search": "Paths were searched with the potential PET-MAD (PET-MAD-S 1.6, learned from r²SCAN without spin), with D3(BJ) added. From 2 choices of reacting atoms it relaxed 217 poses with the bonds half made, tried to climb from 27 of them to saddles, and drove the bonds from 20 other starts, and found 44 paths, repeats included. Some of those tries were on this slab with its other bare atoms of group IV capped by H, since the potential can let them catch the fragments. A saddle from there was only a first guess on the bare slab. 2 of the lowest paths were then tried in DFT. The record gives one that runs downhill from the gas if there is one, and otherwise the lowest, preferring those without side reactions. Each saddle has a negative curvature in DFT, and was followed down on both sides. A lower path, or another reaction altogether, may exist. Any barrier between the gas and the path's start wasn't searched for in DFT.", "zero_point_terms": "They are harmonic, from the vibrations of 10 atoms at and around the reacting bonds, with all the others held. Each is for r²SCAN+rVV10's own states, and needn't suit a method whose value is between others.", "warnings": "The optimiser's points go through the program's interface for dynamics, which can warn of a trajectory's energy whenever the search jumps to an unrelated structure. A real change of electronic state at a given structure shows against its single point, and is then listed as a doubt."}, "known_errors": ["This sort of step missed our check against measurements. Against 3 measured activation energies of hydrides' and HCl's sticking on Si(001) and Ge(001), with zero-point terms added and the lowest of our mechanisms for each, r²SCAN+rVV10 was off by 0.33 eV on average (98% of their mean size), and too low in each. On the same structures the error was 0.26 eV (77%) in HSE06-D3(BJ), 0.21 eV (62%) in rev-vdW-DF2, 0.19 eV (57%) in RPBE. An apparent activation energy of sticking is only a rough measure of the saddle's energy from the gas.", "In 94 random steps of this kind, a second search with two to four times the tries found a path more than 0.1 eV lower, or one with no barrier, in 6, where barriers averaged 1.0 eV. Six slower ones hadn't ended, and neither search can find a mechanism that wasn't among its routes.", "On our structures, mostly of non-metals, VASP's single points repeated 133 of r²SCAN+rVV10's barriers to 0.008 eV on average (1% of their mean size), and 159 reaction energies to 0.012 eV (1%). A finer k-mesh moved such values by under 0.01 eV on average (under 1%), and by 0.17 eV at most.", "Energies are electronic ones, extrapolated to no smearing, with no zero-point, thermal or entropy terms and no spin–orbit coupling. They hold for this slab and coverage, and the slab's size wasn't varied for this case."], "reacting_bonds": {"site_and_mechanism": "AsH₂ goes to a surface Ge atom and H to the other", "bonds_to_form": ["As145–Ge11", "H146–Ge12"], "bonds_to_break": ["As145–H146"]}, "outcome": "One saddle was found on the path.", "values": [{"quantity": "barrier", "definition": "The energy of the saddle less that of the path's start.", "eV": {"r²SCAN+rVV10": 0.73, "HSE06-D3(BJ)": 0.84, "rev-vdW-DF2": 0.76, "RPBE": 0.75}, "agreement": "The slab's 3 methods with dispersion span 0.11 eV, or 15% of r²SCAN+rVV10's value.", "zero_point_term_to_add_eV": {"r²SCAN+rVV10": -0.09}}, {"quantity": "saddle's energy from the gas", "definition": "The energy of the saddle less that of the reactants apart. It's negative where the saddle lies below the gas's level.", "eV": {"r²SCAN+rVV10": -0.09, "HSE06-D3(BJ)": -0.15, "rev-vdW-DF2": 0.14, "RPBE": 0.56}, "agreement": "The slab's 3 methods with dispersion disagree on the sign, and span 0.29 eV. RPBE, without dispersion, has the opposite sign to r²SCAN+rVV10.", "zero_point_term_to_add_eV": {"r²SCAN+rVV10": -0.03}}, {"quantity": "reverse barrier", "definition": "The energy of the saddle less that of the path's end.", "eV": {"r²SCAN+rVV10": 1.65, "HSE06-D3(BJ)": 1.68, "rev-vdW-DF2": 1.51, "RPBE": 1.53}, "agreement": "The slab's 3 methods with dispersion span 0.17 eV, or 10% of r²SCAN+rVV10's value.", "zero_point_term_to_add_eV": {"r²SCAN+rVV10": -0.08}}, {"quantity": "adsorption energy", "definition": "The energy of the path's start less that of the reactants apart. It's negative where the gas binds. In that state Ge11–As145 formed already, though none of the step's bonds has parted. Only places near the reacting sites were searched.", "eV": {"r²SCAN+rVV10": -0.82, "HSE06-D3(BJ)": -0.99, "rev-vdW-DF2": -0.62, "RPBE": -0.18}, "agreement": "The slab's 3 methods with dispersion agree on the sign, and span 0.37 eV, or 45% of r²SCAN+rVV10's value. RPBE, without dispersion, has the same sign as r²SCAN+rVV10.", "zero_point_term_to_add_eV": {"r²SCAN+rVV10": 0.06}}, {"quantity": "reaction energy", "definition": "The energy of the path's end less that of the reactants apart. It's negative where the step releases energy. The product is the minimum in which this path ends, and may not be the lowest.", "eV": {"r²SCAN+rVV10": -1.75, "HSE06-D3(BJ)": -1.83, "rev-vdW-DF2": -1.37, "RPBE": -0.97}, "agreement": "The slab's 3 methods with dispersion agree on the sign, and span 0.46 eV, or 26% of r²SCAN+rVV10's value. RPBE, without dispersion, has the same sign as r²SCAN+rVV10.", "zero_point_term_to_add_eV": {"r²SCAN+rVV10": 0.04}}], "rate_constants": {"about": "log₁₀ of rates in s⁻¹ over one saddle at one site, by harmonic transition-state theory. Each takes its method's energies, and r²SCAN+rVV10's quantum vibrations of the atoms that the zero-point terms cover, with those under 50 cm⁻¹ raised to that. The spread is that of the methods with dispersion. It isn't the whole error, since tunnelling, other paths, anharmonic motion and the other atoms' entropy are left out. None is given where a barrier is too low for the theory, or from a molecule that the method binds by under 3kT. They haven't been checked against measurements, and aren't rates of growth or etching.", "tables": [{"of": "From the gas over the saddle. It's for a free site and an ideal gas at 1 Torr, and holds while adsorbed molecules mostly desorb again. None is given where they would mostly fill the site.", "rates": [{"celsius": 300, "log10_per_second": {"r²SCAN+rVV10": 2.9, "HSE06-D3(BJ)": 3.4, "rev-vdW-DF2": 0.9, "RPBE": -2.9}, "spread_in_decades": 2.5}, {"celsius": 400, "log10_per_second": {"r²SCAN+rVV10": 2.8, "HSE06-D3(BJ)": 3.2, "rev-vdW-DF2": 1.1, "RPBE": -2.1}, "spread_in_decades": 2.1}, {"celsius": 500, "log10_per_second": {"r²SCAN+rVV10": 2.8, "HSE06-D3(BJ)": 3.1, "rev-vdW-DF2": 1.3, "RPBE": -1.5}, "spread_in_decades": 1.8}]}, {"of": "From the path's start over the saddle. The molecule can desorb instead, so this doesn't rank gases by how readily they react.", "rates": [{"celsius": 300, "log10_per_second": {"r²SCAN+rVV10": 6.6, "HSE06-D3(BJ)": 5.7, "rev-vdW-DF2": 6.4, "RPBE": null}, "spread_in_decades": 0.9}, {"celsius": 400, "log10_per_second": {"r²SCAN+rVV10": 7.5, "HSE06-D3(BJ)": 6.7, "rev-vdW-DF2": 7.3, "RPBE": null}, "spread_in_decades": 0.8}, {"celsius": 500, "log10_per_second": {"r²SCAN+rVV10": 8.1, "HSE06-D3(BJ)": 7.4, "rev-vdW-DF2": 8.0, "RPBE": null}, "spread_in_decades": 0.7}]}, {"of": "Backwards from the path's end over the saddle.", "rates": [{"celsius": 300, "log10_per_second": {"r²SCAN+rVV10": -1.1, "HSE06-D3(BJ)": -1.3, "rev-vdW-DF2": 0.2, "RPBE": 0.0}, "spread_in_decades": 1.5}, {"celsius": 400, "log10_per_second": {"r²SCAN+rVV10": 1.0, "HSE06-D3(BJ)": 0.8, "rev-vdW-DF2": 2.1, "RPBE": 1.9}, "spread_in_decades": 1.3}, {"celsius": 500, "log10_per_second": {"r²SCAN+rVV10": 2.6, "HSE06-D3(BJ)": 2.4, "rev-vdW-DF2": 3.6, "RPBE": 3.4}, "spread_in_decades": 1.2}]}]}, "states": {"about": "All of these are r²SCAN+rVV10's, unless a key names another method. An atom's number is its place in the cell, and a bonded neighbour is any atom within about 1.3 times the sum of the covalent radii, which at a saddle can be a mere contact. Energies count from the surface before the step, with any arriving gas far away. An imaginary wavenumber is from DFT's curvature along a direction that the optimiser's model gave, so its size is a lower limit. Stiff vibrations are the harmonic ones above 1300 cm⁻¹, of the atoms around the reacting bonds alone. Bader's charges are left out where their basins were doubtful, and on a slab with covalent bonds between like atoms, where their signs can mislead. Löwdin's are on another scale, and are too positive by the electrons that their orbitals miss, as their mean shows. A slab's gap and edges are those of the whole thin slab at its k-points, surface states and underside included, so they aren't the material's own. Those points omit Γ, so they can overstate even the slab's gap, and serve only to compare states. Where a molecule has no bound empty level, its LUMO is a state of its box. The dipole is the whole cell's, and is positive where its positive end is on top.", "in_order": [{"state": "the surface before the step", "is": "a minimum", "bonded_neighbours_Å": {"Ge11": "Ge27 2.43, Ge23 2.43, Ge12 2.52", "Ge12": "Ge24 2.51, Ge28 2.51, Ge11 2.52"}, "loewdin_charges_e": {"Ge11": 0.21, "Ge12": -0.09, "mean of all atoms": 0.03}, "gap_eV": {"r²SCAN+rVV10": 0.79, "HSE06-D3(BJ)": 1.15}, "band_edges_from_the_vacuum_eV": {"r²SCAN+rVV10": {"highest_filled": -5.12, "lowest_empty": -4.32}, "HSE06-D3(BJ)": {"highest_filled": -5.21, "lowest_empty": -4.06}}, "dipole_e_Å": -0.1}, {"state": "the arriving gas", "is": "a molecule of AsH₃", "lengths_Å": {"As145–H146": 1.52}, "stiff_vibrations_per_cm": [2189, 2204, 2204], "bonded_neighbours_Å": {"As145": "H148 1.52, H147 1.52, H146 1.52", "H146": "As145 1.52"}, "loewdin_charges_e": {"As145": 0.09, "H146": 0.03, "mean of all atoms": 0.04}, "homo_lumo_gap_eV": {"r²SCAN+rVV10": 6.79, "HSE06-D3(BJ)": 6.85}}, {"state": "the path's start", "is": "a minimum", "energy_eV": -0.82, "lengths_Å": {"As145–Ge11": 2.52, "H146–Ge12": 4.47, "As145–H146": 1.5}, "stiff_vibrations_per_cm": [2140, 2244, 2262], "bonded_neighbours_Å": {"Ge11": "Ge23 2.46, Ge27 2.46, Ge12 2.58, As145 2.52", "Ge12": "Ge28 2.52, Ge24 2.52, Ge11 2.58", "As145": "H148 1.50, H146 1.50, H147 1.51, Ge11 2.52", "H146": "As145 1.50"}, "loewdin_charges_e": {"Ge11": 0.06, "Ge12": -0.12, "As145": 0.41, "H146": 0.06, "mean of all atoms": 0.03}, "gap_eV": {"r²SCAN+rVV10": 0.8, "HSE06-D3(BJ)": 1.16}, "dipole_e_Å": 0.34}, {"state": "the saddle", "is": "a saddle", "energy_eV": -0.09, "lengths_Å": {"As145–Ge11": 2.47, "H146–Ge12": 2.0, "As145–H146": 1.7}, "angles_deg": {"H146–As145–Ge11": 84, "As145–H146–Ge12": 119}, "imaginary_wavenumber_per_cm": 849, "stiff_vibrations_per_cm": [2103, 2239], "bonded_neighbours_Å": {"Ge11": "Ge23 2.43, Ge27 2.44, Ge12 2.54, As145 2.47", "Ge12": "Ge24 2.47, Ge28 2.47, Ge11 2.54", "As145": "H148 1.50, H147 1.52, H146 1.70, Ge11 2.47", "H146": "As145 1.70"}, "loewdin_charges_e": {"Ge11": 0.03, "Ge12": -0.1, "As145": 0.25, "H146": 0.05, "mean of all atoms": 0.03}, "gap_eV": {"r²SCAN+rVV10": 0.8, "HSE06-D3(BJ)": 1.16}, "dipole_e_Å": 0.22}, {"state": "the path's end", "is": "a minimum", "energy_eV": -1.75, "lengths_Å": {"As145–Ge11": 2.44, "H146–Ge12": 1.54, "As145–H146": 3.98}, "stiff_vibrations_per_cm": [2054, 2131, 2151], "bonded_neighbours_Å": {"Ge11": "As145 2.44, Ge23 2.45, Ge27 2.45, Ge12 2.49", "Ge12": "H146 1.54, Ge28 2.44, Ge24 2.44, Ge11 2.49", "As145": "H148 1.52, H147 1.52, Ge11 2.44", "H146": "Ge12 1.54"}, "loewdin_charges_e": {"Ge11": 0.07, "Ge12": 0.11, "As145": 0.04, "H146": -0.02, "mean of all atoms": 0.03}, "gap_eV": {"r²SCAN+rVV10": 0.81, "HSE06-D3(BJ)": 1.17}, "dipole_e_Å": -0.08}]}, "structures": {"about": "Positions in Å of the reacting groups and the atoms that hold them, with the vacuum along +z. The slab is periodic in its plane, so two bonded atoms may be printed a cell apart. The minima and saddles are r²SCAN+rVV10's.", "the path's start": "Ge11 8.75 7.88 15.18; Ge12 11.23 7.88 15.90; Ge23 7.98 5.78 14.17; Ge24 11.72 6.06 14.22; Ge27 7.98 9.98 14.17; Ge28 11.72 9.70 14.22; As145 7.41 7.89 17.33; H146 7.65 6.84 18.37; H147 5.92 7.78 17.15; H148 7.48 9.13 18.18", "the saddle": "Ge11 8.62 7.87 15.19; Ge12 11.12 7.88 15.67; Ge23 7.96 5.75 14.19; Ge24 11.73 5.99 14.19; Ge27 7.96 10.00 14.21; Ge28 11.75 9.77 14.20; As145 8.63 7.80 17.67; H146 10.31 7.61 17.48; H147 7.59 7.18 18.58; H148 8.56 9.23 18.12", "the path's end": "Ge11 8.50 7.88 15.41; Ge12 11.00 7.88 15.44; Ge23 7.99 5.81 14.20; Ge24 11.73 5.94 14.15; Ge27 7.98 9.95 14.20; Ge28 11.73 9.82 14.16; As145 7.72 7.74 17.72; H146 11.61 7.88 16.85; H147 6.27 7.78 17.26; H148 7.76 9.25 17.88"}, "run_times": ["relaxations with the learned potential PET-MAD and D3(BJ) (144 atoms): 49 s on 8 vCPUs (AMD EPYC).", "r²SCAN+rVV10 relaxation in our DFT code, with the learned potential PET-MAD choosing the steps, 4 runs (144 to 148 atoms): 125 to 407 s each on 16 vCPUs (AMD EPYC).", "r²SCAN+rVV10 single point in our DFT code, with a search for lower electronic states, 7 runs (144 to 148 atoms): 204 to 489 s each on 16 vCPUs (AMD EPYC, Intel Xeon).", "search for the step's paths with the learned potential PET-MAD and D3(BJ), 2 runs (148 to 162 atoms): 1,103 to 3,566 s each on 16 vCPUs (AMD EPYC).", "r²SCAN+rVV10 relaxation of a molecule in our DFT code, with the learned potential PET-MAD choosing the steps (4 atoms): 14 s on 8 vCPUs (AMD EPYC).", "r²SCAN+rVV10 single point of a molecule in our DFT code, with a search for lower electronic states (4 atoms): 15 s on 8 vCPUs (AMD EPYC).", "r²SCAN+rVV10 search for saddles and their ends in our DFT code, with the learned potential PET-MAD choosing the steps (148 atoms): 1,254 s on 16 vCPUs (AMD EPYC).", "rev-vdW-DF2 single point of a molecule in our DFT code, with a search for lower electronic states (4 atoms): 11 s on 8 vCPUs (AMD EPYC).", "RPBE single point of a molecule in our DFT code, with a search for lower electronic states (4 atoms): 7 s on 8 vCPUs (AMD EPYC).", "HSE06-D3(BJ) single point of a molecule in our DFT code, with a search for lower electronic states (4 atoms): 12 s on 8 vCPUs (AMD EPYC).", "rev-vdW-DF2 single point in our DFT code, with a search for lower electronic states (144 atoms): 247 s on 16 vCPUs (AMD EPYC).", "RPBE single point in our DFT code, with a search for lower electronic states (144 atoms): 169 s on 16 vCPUs (Intel Xeon).", "HSE06-D3(BJ) single point in our DFT code, with a search for lower electronic states (144 atoms): 35 s on one H200.", "rev-vdW-DF2 single points on 3 structures in our DFT code, with a search for lower electronic states (148 atoms): 463 s on 16 vCPUs (AMD EPYC).", "RPBE single points on 3 structures in our DFT code, with a search for lower electronic states (148 atoms): 642 s on 16 vCPUs (Intel Xeon).", "HSE06-D3(BJ) single points on 3 structures in our DFT code, with a search for lower electronic states (148 atoms): 100 s on one H200.", "r²SCAN+rVV10 force constants by finite differences in our DFT code, 4 runs (144 to 148 atoms): 802 to 1,603 s each on 16 vCPUs (AMD EPYC).", "r²SCAN+rVV10 force constants by finite differences in our DFT code (4 atoms): 38 s on 8 vCPUs (AMD EPYC)."]}